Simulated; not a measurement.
{"formula": "CuInTeS", "space_group": "I2_12_12_1", "property": "surface energy and band edges", "of": {"face": "(1 0 1)", "terminations": ["Cu, with Te at 0.52 Å beneath it as cut", "S, with In at 0.81 Å beneath it as cut"]}, "method": {"name": "r²SCAN+rVV10 on a slab, with HSE06 for the band edges that are marked so", "program": "dft", "known_error": "In our tests on ten faces, ionisation energies were on average 0.4 eV off in HSE06 and 0.8 in r²SCAN, and up to 1.1 and 1.7 too low (MgO), and seven faces' affinities 0.3 and 0.4 eV off on average, and up to 0.9 and 1.2; the surface energy is untested."}, "notes": ["Those differ slightly, which adds to the error of any difference between the runs, and can by itself fail a check.", "The cut breaks 5.2 Cu–S (2.30 Å), 2.6 Cu–Te (2.59 Å) and 2.6 In–Te (2.76 Å) bonds per nm², for the two new faces together.", "The slab's two sides differ, so its energy and stress are their means, and any pair of numbers is in the order of the terminations.", "The slab is bare and stoichiometric. A learned potential (PET-OMat) chose its cut and starting positions, from which r²SCAN+rVV10 relaxed it, with its middle held. A reconstruction may have been missed.", "The remaining notes are on the crystal's structure and ground state.", "The ground state's two gaps alone don't show whether spin–orbit coupling has inverted the bands.", "r²SCAN+rVV10 puts Cu's and Ag's filled d levels too high, so such a compound's gap is typically 0.6 to 1.1 eV too narrow, and can close."], "caution": "Some of these results are doubtful; see the notes after them.", "structure": {"cell": {"a": 5.834, "b": 5.889, "c": 11.711}, "sites": [["Cu", "4c", 0, 0.25, 0.1512], ["In", "4c", 0, 0.25, 0.6344], ["Te", "4b", 0.25, 0.4557, 0], ["S", "4a", 0.2295, 0, 0.25]], "relaxed_in": "r²SCAN+rVV10", "starting_structure": "a calculated one, made by putting other elements into a structure from the Materials Project or the Crystallography Open Database and relaxing it with the learned potential PET-OMat", "slab": {"atoms": 32, "thickness_A": 20.9, "surface_cell": {"a": 5.89, "b": 7.17, "gamma": 114.2}}}, "values": {"mean_surface_energy_J_per_m2": 0.48, "ionisation_energy_eV": [4.86, 5.28], "electron_affinity_eV": [4.65, 5.07], "ionisation_energy_hse06_eV": [5.25, 5.66], "electron_affinity_hse06_eV": [4.45, 4.85], "mean_tensile_surface_stress_averaged_over_directions_N_per_m": 0.3, "outer_atoms_move_out_from_slab_middle_A": [{"Cu": -0.91}, {"S": -0.31}]}, "ground_state": {"method": "r²SCAN+rVV10", "program": "dft", "energy_above_hull_meV_per_atom": 47, "magnetic_order": "none"}, "notes_on_the_results": {"notes": ["Relaxing moves Cu atoms by up to 1.2 Å, so the values are of a face that has rearranged, and may no longer end as it was cut.", "The values leave out spin–orbit coupling, which takes the crystal's gap from 0.21 to 0.12 eV, and can move both band edges. If it inverts the bands, the real face may have states that cross the gap."]}, "run_times": {"this_property": ["The learned potential PET-OMat, first guess at the structure, which DFT may not use (8 atoms): 8 s on 4 vCPUs (AMD EPYC).", "The learned potential PET-OMat, screening and relaxations of candidate slabs, 3 runs (at most 128 atoms): from 62 s (1 face) to 5.8 min (14 faces) on 16 vCPUs (AMD EPYC), summing to 8.2 min.", "r²SCAN+rVV10 single point, 13 runs: from 12 s (24 atoms, 9 k-points, cell with vacuum) to 1.8 min (32 atoms, 100 k-points, cell with vacuum) on 16 vCPUs (AMD EPYC), summing to 8.5 min.", "r²SCAN+rVV10 single point (8 atoms, 150 k-points): 28 s on 4 vCPUs (AMD EPYC).", "r²SCAN+rVV10 single point, 7 runs: from 16 s (8 atoms, 140 k-points) to 3.8 min (48 atoms, 15 k-points, cell with vacuum) on 4 vCPUs, summing to 9.1 min.", "r²SCAN+rVV10 single point (48 atoms, 15 k-points, cell with vacuum): 1.7 min on 16 vCPUs (Intel Xeon).", "r²SCAN+rVV10 relaxation in a fixed cell, 2 runs (cell with vacuum, 6 steps): 34 s (24 atoms, 16 k-points) and 81 s (48 atoms, 8 k-points) on 16 vCPUs (AMD EPYC).", "r²SCAN+rVV10 relaxation in a fixed cell (48 atoms, 8 k-points, cell with vacuum, 7 steps): 6 s on one H100 GPU.", "r²SCAN+rVV10 relaxation in a fixed cell (24 atoms, 16 k-points, cell with vacuum, 5 steps): 3.0 min on 4 vCPUs (Intel Xeon Platinum 8488C).", "r²SCAN+rVV10 relaxation in a fixed cell, 4 runs (cell with vacuum): from 49 s (32 atoms, 16 k-points, 6 steps) to 95 s (64 atoms, 8 k-points, 7 steps) on 16 vCPUs (AMD EPYC), summing to 4.7 min.", "r²SCAN+rVV10 single point with band energies, 4 runs (cell with vacuum): from 63 s (32 atoms, 20 k-points, bands at 29 k-points) to 2.8 min (64 atoms, 15 k-points, bands at 18 k-points) on 16 vCPUs (AMD EPYC), summing to 7.8 min.", "r²SCAN+rVV10 single point with band energies, 2 runs (8 atoms, bands at 1 k-point): 9 s (75 k-points) and 13 s (5×5×5 k-mesh) on 4 vCPUs (AMD EPYC).", "HSE06 single point (8 atoms, 75 k-points): 14 s on 16 vCPUs (AMD EPYC).", "HSE06 single point (8 atoms, 75 k-points): 46 s on 16 vCPUs (AMD EPYC).", "HSE06 single point with band energies (8 atoms, 75 k-points, bands at 4 k-points): 24 s on 16 vCPUs (AMD EPYC).", "HSE06 single point, 4 runs (cell with vacuum): from 66 s (24 atoms, 9 k-points) to 4.2 min (48 atoms, 6 k-points) on 16 vCPUs (AMD EPYC), summing to 9.8 min.", "Together these used 13 vCPU-hours and 6 s of an H100.", "These runs were for 5 cuts of its faces together."]}}